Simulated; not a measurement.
{"film": "amorphous Hf₂Si₂O₅N₂", "guest": "Pt", "method": "Plane-wave PAW DFT in our DFT code, at Γ, in fixed periodic cells with one added atom of the guest. Many starts were proposed by a learned potential, and r²SCAN found every structure here, with a cutoff of 330 eV, coarse grids and a held total spin. Energies are single points at those structures, with a free spin and the program's search for lower electronic states, in r²SCAN, r²SCAN+rVV10 and PBEsol at 570 eV, and in HSE06 and DD-PBE0 at 510 eV. (The cutoffs are smooth, and the program's warnings quote their upper ends, 10% higher.) Another method may prefer another site, spin or path than r²SCAN's. DD-PBE0 is PBE0 with 1/ε∞ of exact exchange, here 0.27. A full shell with a wide gap was tested for a magnetic state only in r²SCAN. There is no spin–orbit coupling, and no thermal or zero-point term. A cell's highest filled and lowest empty Kohn–Sham levels are given where they lie at the guest, shifted for its images, which can put them outside the gap.", "cells": "The film is modelled by 6 periodic cells, with no surface, which were chosen from 12 for a low energy, a wide gap and few dangling bonds. First the learned potential PET-MAD-S 1.6 quenched them from the melt at a median rate of about 70 K/ps, with springs to keep hot anions from pairing. r²SCAN, in an earlier build of our DFT code, then aged each by keeping whichever of over 100 local disturbances lowered it, and r²SCAN+rVV10 relaxed it to zero stress. This record uses 2 of them.", "check_against_measurements": "We found no measured energy of solution or charge level to check these against. Ten ions' bonds in silica, two silicate glasses and As₂Se₃ were a mean of 3.7% from those in X-ray absorption, and mostly too long, which missed our mark of 3%. The measured ions have compensating charges nearby, which these lack, and six are in a glass of another composition.", "known_errors": "Cells scatter by a median 0.14 eV, and in 10 trials another seed's first search moved the stablest energy by a mean of 0.15 eV (each about 6% of a typical one), and at worst by 0.65 eV. In cells four times as large, 9 energies at charge +1 moved by a mean of 0.02 eV (about 1%), 16 at +2 by 0.10 eV (2%), and 10 at higher charges by 0.25 eV (5%), and at worst by 0.53 eV. About a tenth of charged sites have a potential that is centred away from the guest, and can be further off. VASP's r²SCAN, at the same structures, differed from 21 energies of solution by a mean of 0.04 eV (1.5%). A search twice as hard found a site over 0.1 eV lower for 16 of 81 charges, and ended that much higher for 3. Real films have rarer and deeper sites, and other defects, than a few small cells do, and their density may differ.", "film_alone": {"atoms_in_a_cell": {"Hf": 20, "N": 20, "O": 50, "Si": 20}, "density_g_per_cm3": 6.31, "r²SCAN_permittivity_at_Γ_as_a_median_of_three_cells": {"static": 11.9, "optical": 3.76}, "gap_at_Γ_eV": {"r²SCAN": 3.48, "r²SCAN+rVV10": 3.44, "PBEsol": 3.03, "HSE06": 4.38, "DD-PBE0": 5.3}}, "definitions": "An energy of solution is that of moving one atom from its own crystal (fcc Pt, relaxed in each semilocal method on a dense mesh), or from the vacuum, to the lowest site found in a cell. Any electrons go to or from the middle of that method's gap. A real contact sets another Fermi level, and each eV higher adds the charge × 1 eV, so a negative energy needn't mean that the metal dissolves. A charge is the whole cell's, and needn't be the guest's oxidation state. Its images are corrected by Kumagai and Oba's scheme. Charges from −1 to +4 were tried. A learned potential relaxed over 100 starts in a cell, in its voids and its bonds, and at each charge r²SCAN relaxed the lowest few and some others. In cell 2 r²SCAN also started from low sites found there for Pd. The guest replaces no atom, so a slow reaction with the film could end lower. A charge has values only if r²SCAN leaves no loose electron, hole or spin in the film in at least half of the cells, though the film's own bonds may take up or give a pair of electrons. A level under 0 or over the gap lies in a band. Two of the film's atoms count as bonded up to 0.33 Å over their covalent radii's sum, unless both are Si, Ge, B or P and they share two or more N, O or C neighbours. A bond is listed as broken or made only if their distance also changes by over 0.5 Å, and a metal's contacts with metals, Si or Ge aren't listed.", "stablest_charge_at_mid-gap": {"r²SCAN": "0", "r²SCAN+rVV10": "0", "PBEsol": "0", "HSE06": "0", "DD-PBE0": "0"}, "its_mean_energy_of_solution_eV": {"from_its_crystal": {"r²SCAN": 1.4, "r²SCAN+rVV10": 1.31, "PBEsol": 1.5}, "from_the_free_atom": {"r²SCAN": -4.27, "r²SCAN+rVV10": -4.8, "PBEsol": -4.92, "HSE06": -3.51, "DD-PBE0": -3.49}}, "references'_moments_μB": {"the_free_atom": 2.0}, "mean_charge_levels_over_the_valence_edge_eV": {"r²SCAN": {"+3/+2": 0.14, "+2/0": 1.06, "0/−1": 2.72}, "r²SCAN+rVV10": {"+3/+2": 0.13, "+2/0": 1.05, "0/−1": 2.7}, "PBEsol": {"+3/+2": -0.05, "+2/0": 1.01, "0/−1": 2.53}, "HSE06": {"+3/+2": 0.57, "+2/0": 1.76, "0/−1": 3.42}, "DD-PBE0": {"+3/+2": 1.04, "+2/0": 2.25, "0/−1": 3.92}}, "methods_agree_on": {"the_stablest_charge": true, "the_sign_from_its_crystal": true, "the_sign_from_the_free_atom": true}, "by_charge": {"−1": {"mean_from_its_crystal_eV": {"r²SCAN": 2.39, "r²SCAN+rVV10": 2.29, "PBEsol": 2.51}, "mean_from_the_free_atom_eV": {"r²SCAN": -3.28, "r²SCAN+rVV10": -3.82, "PBEsol": -3.9, "HSE06": -2.28, "DD-PBE0": -2.22}, "r²SCAN_lowest_sites": {"cell 1": {"from_its_crystal_eV": 2.63, "charge_correction_in_that_eV": 0.23, "film's_bonds_changed": {"broken": {"Hf–N": 2, "Hf–O": 1, "Si–N": 1, "Si–O": 2}, "made": {"Hf–O": 2, "Hf–N": 1, "Si–N": 1, "Si–O": 1}}, "neighbours_Å": "N 2.01, O 2.06, Si 2.22", "guest's_Bader_charge_e": -0.26, "cell's_moment_μB": 1.0, "atoms_within_3.6_Å_of_the_guest_xyz": "N -1.00 -1.27 -1.20; O 1.36 1.09 1.09; Si 0.01 -1.28 1.81; O 2.25 -1.57 0.12; Si -0.29 -1.15 -2.70; O -1.47 -0.90 2.55; Hf 0.36 2.70 1.57; O -0.32 0.42 -3.12; O -1.24 2.93 0.47; Hf 3.08 -0.02 1.05; N 1.31 -0.83 2.91; N -0.18 -2.92 1.73"}, "cell 2": {"from_its_crystal_eV": 2.14, "charge_correction_in_that_eV": 0.19, "film's_bonds_changed": "none", "neighbours_Å": "N 2.24, O 2.39, Hf 2.56, N 2.57, Hf 2.81, Hf 2.85", "guest's_Bader_charge_e": -0.71, "cell's_moment_μB": 1.0, "guest's_Hirshfeld_moment_μB": 0.43, "highest_filled_level": {"over_the_film's_valence_edge_eV": 1.24, "share_on_the_guest": 0.37}, "lowest_empty_level": {"over_the_film's_valence_edge_eV": 2.39, "share_on_the_guest": 0.42}, "atoms_within_3.6_Å_of_the_guest_xyz": "N -0.86 0.40 -2.03; O -1.72 -1.55 0.61; Hf 0.44 2.06 -1.46; N 1.86 -1.34 -1.15; Hf -1.75 0.06 2.20; Hf 2.83 0.33 0.18; Si 1.99 -2.38 0.24; Hf 0.42 -1.10 -2.89; O 0.45 -3.09 0.49; Hf -2.49 -1.34 -1.45; O 2.17 2.32 -0.14; Si -0.92 -2.78 1.37; N -0.56 3.21 -0.06; N 2.62 -1.36 1.43; O 0.72 2.18 2.36; O -0.86 -2.44 -2.11; O -3.31 0.64 0.90; Si -0.48 3.06 1.64; O -0.73 -2.03 2.79"}}}, "0": {"mean_from_its_crystal_eV": {"r²SCAN": 1.4, "r²SCAN+rVV10": 1.31, "PBEsol": 1.5}, "mean_from_the_free_atom_eV": {"r²SCAN": -4.27, "r²SCAN+rVV10": -4.8, "PBEsol": -4.92, "HSE06": -3.51, "DD-PBE0": -3.49}, "r²SCAN_lowest_sites": {"cell 1": {"from_its_crystal_eV": 1.1, "film's_bonds_changed": {"broken": {"Hf–N": 2, "Hf–O": 1, "Si–N": 1, "Si–O": 2}, "made": {"Hf–O": 3, "Hf–N": 1, "Si–N": 1, "Si–O": 1}}, "neighbours_Å": "N 2.01, O 2.06, Si 2.21", "guest's_Bader_charge_e": -0.25, "cell's_moment_μB": 0, "highest_filled_level": {"over_the_film's_valence_edge_eV": 0.91, "share_on_the_guest": 0.53}, "atoms_within_3.6_Å_of_the_guest_xyz": "N -1.00 -1.27 -1.19; O 1.38 1.08 1.09; Si 0.01 -1.28 1.81; O 2.25 -1.57 0.12; Si -0.28 -1.16 -2.69; O -1.44 -0.88 2.57; Hf 0.40 2.69 1.59; O -0.32 0.41 -3.12; O -1.18 2.94 0.45; Hf 3.09 -0.04 1.06; N 1.34 -0.84 2.90; N -0.22 -2.92 1.72"}, "cell 2": {"from_its_crystal_eV": 1.7, "film's_bonds_changed": {"broken": {"Hf–O": 1, "Si–O": 1}, "made": {"Hf–O": 2, "Si–O": 1}}, "neighbours_Å": "N 2.01, O 2.12, Hf 2.79, Hf 2.90", "guest's_Bader_charge_e": -0.14, "cell's_moment_μB": 0, "highest_filled_level": {"over_the_film's_valence_edge_eV": 0.5, "share_on_the_guest": 0.62}, "atoms_within_3.6_Å_of_the_guest_xyz": "N -1.50 -1.32 -0.28; O 1.39 1.59 0.18; O -0.86 2.43 -0.65; Hf -1.27 -1.34 2.09; O 2.80 -0.61 0.10; Hf 1.74 -1.94 1.28; Si -2.88 -0.34 -0.23; Si 2.74 0.94 -0.44; O -2.70 0.30 1.27; O 0.60 -0.98 2.78; O 0.86 -0.85 -2.90; O 1.47 -2.73 -0.76; Hf -0.56 -3.06 -0.75; Hf 0.05 3.01 1.10; O 0.07 -3.15 1.28; O -2.95 0.99 -1.48; O -0.56 2.08 2.74"}}}, "+1": {"mean_from_its_crystal_eV": {"r²SCAN": 2.34, "r²SCAN+rVV10": 2.23, "PBEsol": 2.48}, "mean_from_the_free_atom_eV": {"r²SCAN": -3.33, "r²SCAN+rVV10": -3.88, "PBEsol": -3.94, "HSE06": -2.69, "DD-PBE0": -2.71}, "r²SCAN_lowest_sites": {"cell 1": {"from_its_crystal_eV": 2.05, "charge_correction_in_that_eV": 0.01, "film's_bonds_changed": {"broken": {"Hf–N": 2, "Hf–O": 1, "Si–N": 1, "Si–O": 2}, "made": {"Hf–O": 3, "Hf–N": 1, "Si–N": 1, "Si–O": 1}}, "neighbours_Å": "N 1.92, O 2.03, Si 2.29", "guest's_Bader_charge_e": 0.13, "cell's_moment_μB": 1.0, "guest's_Hirshfeld_moment_μB": 0.55, "lowest_empty_level": {"over_the_film's_valence_edge_eV": 0.91, "share_on_the_guest": 0.51}, "atoms_within_3.6_Å_of_the_guest_xyz": "N -0.78 -1.34 -1.14; O 1.41 1.03 1.05; Si 0.16 -1.29 1.88; O 2.33 -1.55 0.22; Si -0.10 -1.17 -2.70; O -1.00 2.72 0.54; O -1.29 -0.87 2.62; O -0.20 0.41 -3.04; Hf 0.60 2.72 1.68; N -0.08 -2.91 1.74; N 1.49 -0.82 2.94; Hf 3.25 -0.03 1.12; Hf -2.44 -2.47 -0.87"}, "cell 2": {"from_its_crystal_eV": 2.63, "charge_correction_in_that_eV": 0.15, "film's_bonds_changed": {"broken": {"Hf–O": 1, "Si–O": 1}, "made": {"Hf–O": 2, "Hf–N": 1, "Si–O": 1}}, "neighbours_Å": "N 2.05, O 2.10, O 2.23", "guest's_Bader_charge_e": 0.32, "cell's_moment_μB": 1.0, "guest's_Hirshfeld_moment_μB": 0.62, "highest_filled_level": {"over_the_film's_valence_edge_eV": -0.05, "share_on_the_guest": 0.48}, "lowest_empty_level": {"over_the_film's_valence_edge_eV": 1.32, "share_on_the_guest": 0.57}, "atoms_within_3.6_Å_of_the_guest_xyz": "N -1.40 -1.50 -0.13; O 1.40 1.56 0.13; O -1.01 1.97 -0.28; O 2.54 -0.79 0.24; Si 2.72 0.74 -0.35; Si -2.86 -0.64 -0.08; O -2.69 0.01 1.43; Hf -1.27 -1.62 2.27; Hf 0.11 2.79 1.33; O 0.87 -1.13 -2.75; O 0.63 -1.23 2.86; Hf 1.77 -2.28 1.46; O 1.42 -2.94 -0.58; O -2.98 0.67 -1.33; Si -2.19 2.24 -1.31; Hf -0.60 -3.34 -0.60; O -0.54 1.84 2.93; N 2.85 0.47 -2.07; Si 1.59 0.27 -3.19"}}}, "+2": {"mean_from_its_crystal_eV": {"r²SCAN": 2.77, "r²SCAN+rVV10": 2.64, "PBEsol": 2.51}, "mean_from_the_free_atom_eV": {"r²SCAN": -2.9, "r²SCAN+rVV10": -3.47, "PBEsol": -3.9, "HSE06": -2.66, "DD-PBE0": -2.69}, "r²SCAN_lowest_sites": {"cell 1": {"from_its_crystal_eV": 2.64, "charge_correction_in_that_eV": 0.29, "film's_bonds_changed": {"broken": {"Si–N": 1}, "made": {"Si–N": 1, "Si–O": 1}}, "neighbours_Å": "N 2.04, O 2.08, O 2.08, N 2.13", "guest's_Bader_charge_e": 0.78, "cell's_moment_μB": 0, "highest_filled_level": {"over_the_film's_valence_edge_eV": 0.14, "share_on_the_guest": 0.41}, "lowest_empty_level": {"over_the_film's_valence_edge_eV": 2.83, "share_on_the_guest": 0.42}, "atoms_within_3.6_Å_of_the_guest_xyz": "N 0.15 -1.77 -1.00; O 0.12 1.86 0.91; O 1.71 -0.37 1.13; N -1.94 0.62 -0.59; Hf -1.87 2.16 1.14; O -0.24 1.96 -2.36; O -2.32 -2.03 0.16; Hf 1.81 1.60 1.92; Si -1.77 1.34 -2.16; Si 1.58 -1.86 1.96; Si -3.11 -0.61 -0.15; O 1.12 -0.30 -2.96; Si 1.05 -1.82 -2.41; O 0.11 -1.53 2.86; O -1.69 0.67 2.77; Hf -0.73 -3.35 -0.25"}, "cell 2": {"from_its_crystal_eV": 2.89, "charge_correction_in_that_eV": 0.43, "film's_bonds_changed": {"broken": {"Hf–O": 3, "Si–N": 1}, "made": {"Hf–O": 1, "Si–O": 1}}, "neighbours_Å": "N 2.09, N 2.10, O 2.10, N 2.18, Si 2.45", "guest's_Bader_charge_e": 0.57, "cell's_moment_μB": 0, "highest_filled_level": {"over_the_film's_valence_edge_eV": -0.21, "share_on_the_guest": 0.28}, "lowest_empty_level": {"over_the_film's_valence_edge_eV": 2.45, "share_on_the_guest": 0.43}, "atoms_within_3.6_Å_of_the_guest_xyz": "N 1.74 -1.09 0.40; N 1.33 1.62 0.08; O -1.57 1.40 -0.03; N -1.54 -1.18 0.99; Si 1.24 1.05 1.83; Si -0.45 -1.41 2.32; O 0.52 -0.15 2.72; Hf -0.24 3.10 0.03; O 0.22 2.37 2.07; Si 3.06 -0.87 -0.63; Hf -3.13 0.29 1.09; Si 1.69 -2.74 1.00; Si 2.74 2.01 -0.78; O -0.71 2.86 -1.94; N 0.42 -2.83 2.10"}}}, "+3": {"mean_from_its_crystal_eV": {"r²SCAN": 4.37, "r²SCAN+rVV10": 4.22, "PBEsol": 4.08}, "mean_from_the_free_atom_eV": {"r²SCAN": -1.3, "r²SCAN+rVV10": -1.89, "PBEsol": -2.34, "HSE06": -1.04, "DD-PBE0": -1.07}, "r²SCAN_lowest_sites": {"cell 1": {"from_its_crystal_eV": 4.25, "charge_correction_in_that_eV": 0.8, "film's_bonds_changed": {"broken": {"Si–N": 1, "Si–O": 1}, "made": {"Hf–O": 1, "Si–N": 1, "Si–O": 1}}, "neighbours_Å": "N 1.93, O 2.05, O 2.05, N 2.09", "guest's_Bader_charge_e": 1.0, "cell's_moment_μB": 1.0, "guest's_Hirshfeld_moment_μB": 0.38, "lowest_empty_level": {"over_the_film's_valence_edge_eV": 0.16, "share_on_the_guest": 0.36}, "atoms_within_3.6_Å_of_the_guest_xyz": "N 0.18 -1.66 -0.96; O 0.10 1.80 0.97; O 1.64 -0.31 1.19; N -1.90 0.68 -0.54; O -2.29 -1.93 0.20; O -0.21 2.02 -2.28; Si 1.42 -1.73 2.09; Si -1.75 1.44 -2.11; O 1.15 -0.21 -2.91; Si -3.11 -0.53 -0.10; Si 1.12 -1.73 -2.40; Hf -1.90 2.23 1.21; Hf 1.81 1.77 2.01; O 0.00 -1.45 2.94; O -1.72 0.74 2.83; Hf -0.79 -3.32 -0.21"}, "cell 2": {"from_its_crystal_eV": 4.48, "charge_correction_in_that_eV": 1.04, "film's_bonds_changed": {"broken": {"Hf–O": 3, "Si–N": 1}, "made": {"Hf–O": 1, "Si–O": 1}}, "neighbours_Å": "N 1.99, O 2.06, N 2.12, N 2.17", "guest's_Bader_charge_e": 0.78, "cell's_moment_μB": 1.0, "guest's_Hirshfeld_moment_μB": 0.25, "highest_filled_level": {"over_the_film's_valence_edge_eV": -0.95, "share_on_the_guest": 0.44}, "lowest_empty_level": {"over_the_film's_valence_edge_eV": 0.19, "share_on_the_guest": 0.25}, "atoms_within_3.6_Å_of_the_guest_xyz": "N 1.60 -1.17 0.21; O -1.51 1.39 0.05; N 1.35 1.62 0.18; N -1.53 -1.15 1.03; Si 1.27 1.20 1.95; O 0.60 -0.12 2.66; Si -0.43 -1.37 2.34; Hf -0.22 3.16 0.10; Si 3.09 -0.84 -0.63; O 0.21 2.45 2.16; Hf -3.13 0.31 1.18; Si 1.67 -2.80 1.02; O -0.68 2.87 -1.86; Si 2.74 2.05 -0.71; N 0.42 -2.80 2.13"}}}}, "charges_with_no_value": {"+4": "In r²SCAN a hole lies in the film, or in a new bond between its anions, in most or all of the cells."}, "doubts": ["Some of these results are doubtful; see the notes after them."], "notes_on_the_results": {"doubts": ["At charge −1 in cell 1, in r²SCAN, r²SCAN+rVV10, PBEsol, HSE06 and DD-PBE0, an electron lies in the film, away from the guest."]}, "run_times": ["the guest's starting places, by geometry alone, 2 runs: 7 to 8 s each on 4 vCPUs (AMD EPYC 9755).", "relaxations with a learned potential, and not DFT, 24 runs (111 atoms): 4 to 29 s each on one shared H100.", "relaxations at each charge, in r²SCAN at the searches' cutoff, in our DFT code, 2 runs (111 atoms): 163 to 234 s each on one H100.", "relaxations at each charge, in r²SCAN at the searches' cutoff, in our DFT code, 6 runs (111 atoms): 150 to 1,308 s each on 4 vCPUs (AMD EPYC 9755).", "single points in r²SCAN, then r²SCAN+rVV10, then PBEsol, with the search for lower states, in our DFT code, 12 runs (110 to 111 atoms): 100 to 568 s each on 8 vCPUs (AMD EPYC, AMD EPYC 9755).", "single points in HSE06, then DD-PBE0, with the search for lower states, in our DFT code, 2 runs (110 atoms): 17 to 23 s each on one H200.", "relaxations of the film with the guest taken out, in r²SCAN at the searches' cutoff, in our DFT code, 4 runs (110 atoms): 178 to 1,471 s each on 4 vCPUs (AMD EPYC 9755).", "single points in r²SCAN, with the search for lower states, in our DFT code, 2 runs (110 atoms): 169 to 538 s each on 8 vCPUs (AMD EPYC 9755).", "single points in HSE06, then DD-PBE0, with the search for lower states, in our DFT code, 10 runs (111 atoms): 34 to 84 s each on one H100.", "the free atom in r²SCAN, in our DFT code (1 atoms): 597 s on 8 vCPUs (Intel Xeon).", "the free atom in r²SCAN+rVV10, in our DFT code (1 atoms): 1,055 s on 8 vCPUs (Intel Xeon).", "the free atom in PBEsol, in our DFT code (1 atoms): 42 s on 8 vCPUs (AMD EPYC).", "the free atom in HSE06, in our DFT code (1 atoms): 280 s on 8 vCPUs (Intel Xeon).", "the free atom in DD-PBE0, in our DFT code (1 atoms): 128 s on 8 vCPUs (AMD EPYC 9755).", "the guest's own crystal, relaxed in r²SCAN, in our DFT code (1 atoms): 18 s on 8 vCPUs (Intel Xeon).", "the guest's own crystal, relaxed in r²SCAN+rVV10, in our DFT code (1 atoms): 19 s on 8 vCPUs (Intel Xeon).", "the guest's own crystal, relaxed in PBEsol, in our DFT code (1 atoms): 13 s on 8 vCPUs (Intel Xeon)."]}